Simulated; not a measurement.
{"formula": "Cs2NaYbCl6", "space_group": "Fm-3m", "property": "band gap and magnetic moments under pressure", "method": {"name": "r²SCAN+rVV10, from cells of slightly less and more volume with the shape and atoms relaxed, at 0 K", "program": "dft", "known_error": "In our tests of r²SCAN on nine mostly stiff crystals without moments, the gap's dE/d ln V was on average 1.0 eV from the measured one and its dE/dP 7 meV per GPa, though a soft crystal's error per GPa can be many times that, and those tests say nothing of a magnet's slopes."}, "notes": ["The slopes leave out spin–orbit coupling, which can change them.", "The remaining notes are on the crystal's structure and ground state.", "r²SCAN binds trivalent Yb too weakly, by about 0.6 eV for each Yb atom beyond its usual error, and divalent YbCl₂ by 0.4, in our tests against measurement. It also puts Yb's filled 4f levels too high, which narrows the gap of a compound of divalent Yb or closes it.", "Beside the open 4f shell of trivalent Ce, Eu or Yb, the gap in r²SCAN+rVV10 usually opens at the 4f levels, and was 4 to 8 times too narrow in our tests on five oxides.", "With spin–orbit coupling a gap in r²SCAN+rVV10 is usually too narrow, so it needn't be nearer the real one than the gap without.", "r²SCAN+rVV10 can choose the wrong magnetic order, or give one to a crystal that really has none."], "caution": "Some of these results are doubtful; see the notes after them.", "values": {"gap_slope_with_pressure_meV_per_GPa": null, "gap_slope_with_log_volume_eV": null, "least_direct_gap_slope_with_log_volume_eV": null, "log_moment_slope_with_log_volume": null, "hydrostatic_bulk_modulus_GPa": null}, "structure": {"cell": {"a": 10.569}, "sites": [["Cs", "8c", 0.25, 0.25, 0.25], ["Na", "4a", 0, 0, 0], ["Yb", "4b", 0.5, 0.5, 0.5], ["Cl", "24e", 0.2559, 0, 0]], "relaxed_in": "r²SCAN+rVV10", "starting_structure": "a calculated one from the Materials Project"}, "ground_state": {"method": "r²SCAN+rVV10", "program": "dft", "energy_above_hull_meV_per_atom": 0, "band_gap_eV": 0.76, "band_gap_with_spin_orbit_eV": 0.65, "magnetic_order": "antiferromagnetic", "kind_of_order_is_decided_in_this_method": false}, "notes_on_the_results": {"notes": ["Under pressure the energy jumps in a strained cell, as it does where the electrons end in another state, so no slope is given.", "Its elastic constants didn't settle whether the structure is mechanically stable, and these results are for it with its symmetry kept.", "The remaining notes are on the crystal's structure and ground state.", "The magnetic order is undecided, since the lowest states are too close to rank with confidence. The spins lie 7.5 Å or more apart and hardly couple, so they would be paramagnetic at all but the lowest temperatures.", "A distortion to a lower symmetry strains the crystal by up to 0.5%, which is averaged out in the structure that is given."]}, "run_times": {"this_property": ["r²SCAN+rVV10 relaxation in a fixed cell, 4 runs (20 atoms, 64 k-points, spin-polarised): from 43 s (1 step) to 3.8 min (5 steps) on 16 vCPUs (AMD EPYC), summing to 8.0 min."]}}